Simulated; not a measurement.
{"material": "amorphous La₂O₃", "defect": "V in place of La", "method": "These results are calculated by density functional theory, in the hybrid HSE06 unless a key names another functional. The film is modelled by 6 periodic cells, with no surface, which were chosen from 9 for a low energy and a wide gap. First the learned potential PET-MAD-S 1.6 quenched them from the melt at about 400 K/ps, with springs to keep hot anions from pairing. r²SCAN then aged each by keeping whichever of over 100 local disturbances lowered it, and r²SCAN+rVV10 relaxed it to zero stress. Plain r²SCAN then relaxed its atoms once more. Each site is a random La atom of a cell. The film only relaxes about the defect, and isn't melted or annealed with it, so an impurity that was there during growth may be bonded otherwise. Our plane-wave PAW DFT code relaxed each charge at fixed volume and spin, first in r²SCAN (500 eV) from distorted starts and from the neighbouring charges' structures, and then in HSE06 (450 eV) from the best of those, at Γ. Spin–orbit coupling and zero-point motion are left out. Charged cells have Kumagai and Oba's correction, and vertical levels that of Gake et al., both in our own code, with the film's dielectric constants from perturbation theory in r²SCAN, at Γ in one to three of its cells.", "known_error": "In our tests, mostly on vacancies, H and main-group guests in oxides and nitrides, a site's thermodynamic level in HSE06 moved by 0.05 eV in VASP at the same structures (root mean square), by 0.2 in a cell four times as large, and by 0.2 with 60% more starts, which moved a mean of six sites by 0.1. Most hardly moved, and a few by 1 eV or more. Those starts moved HSE06's vertical levels by 0.4 eV, and formation energies in both HSE06 and r²SCAN by 0.2, apart from two sites in Si₃N₄. Where we compared them, HSE06's gaps of such cells lay from about 1.5 eV under measured ones (SiO₂ and AlN) to about 1 over (Nb₂O₅), so whether a level near an edge is in a real film's gap isn't settled.", "check_against_measurements": "In HSE06, eleven vertical levels in amorphous oxides were 0.9 eV from measured absorption, photoemission and detrapping energies (root mean square), which misses our bar of 0.6, though an absorption also has the attraction that these leave out. The error in a change was 1.2 eV, against 2.1 for predicting none. HSE06's thermodynamic levels in two silicate glasses failed against redox potentials in melts: under 80% of pairs were in order, and changes were worse than predicting none. A melt compensates each charge and these cells don't, and the errors follow the defect's charge, by about 1 eV for each unit.", "definitions": "A level is the Fermi level at which two relaxed charges are equal in energy, whatever barrier lies between them. A vertical level keeps the atoms of its first charge, and has no attraction between electron and hole. Each method's edges are its own highest filled and lowest empty levels of the same cell with nothing added. They can be tail states, and they and the film's own traps can lie on the miscoordinated atoms that a fast quench leaves. U is the level at which a charge gains an electron less that at which it loses one. It is given only at sites where every carrier is on or beside the defect, and the spin on the V changes in both steps with no bond between anions made or broken, so its mean needn't be the difference of the mean levels. A carrier counts as spread if under about half of it lies in a sphere of 15 atoms' volume. So small a cell can't hold a shallow, hydrogen-like state. A state with no unpaired electron is spin-restricted. Each method has its own state of each charge, which is the lowest that it found, except that one with a spread carrier has to be 0.7 eV lower to count, and one with a carrier trapped elsewhere 0.5 eV. Charges that weren't tried can be lower, as the film itself can trap further carriers. A bond is any contact within 0.45 Å of the covalent radii's sum that no third atom bridges at over 80°. Formation energies have the Fermi level at the method's own valence edge, and exchange atoms with bcc V and double hcp La. They leave out what the glass itself gained, where undoing the defect shows a gain. If the V held all the change, its formal valence would be the charge plus 3. An atom's spin or share is that in its Voronoi cell.", "charges_tried": ["+2", "+1", "0", "−1"], "site": "1 of 6", "place_angstrom": [11.16, 4.2, 4.68], "bonds_of_the_La_that_was_there_in_r2scan": "O at 2.34, O at 2.34, O at 2.40, O at 2.45, O at 2.48, O at 2.74, O at 2.75 Å", "the_host_cells_atoms_by_number_of_bonds_in_r2scan": {"La": {"5": 2, "6": 22, "7": 17, "8": 1}, "O": {"3": 2, "4": 44, "5": 15, "6": 2}}, "structure_before_relaxing_made_from_the_r2scan_host": {"lattice_angstrom": [[12.027, 0.23, 0.23], [0.225, 12.414, -0.317], [0.245, -0.328, 12.133]], "positions_angstrom": {"La1": [8.21, 11.82, 6.51], "La2": [6.06, 0.1, 10.28], "La3": [2.31, 11.12, 9.7], "La4": [4.23, 10.18, 3.52], "La5": [5.82, 3.58, 11.82], "La6": [10.24, 11.91, 10.28], "La7": [8.06, 4.83, 2.61], "La8": [2.68, 5.59, 10.48], "La9": [1.64, 2.22, 10.28], "La10": [10.46, 7.85, 5.32], "La11": [8.44, 8.94, 8.68], "La12": [3.69, 0.41, 1.14], "La13": [8.68, 6.9, 11.78], "La14": [6.08, 7.59, 5.55], "La15": [1.89, 1.33, 4.78], "La16": [4.69, 2.47, 7.89], "La17": [1.86, 6.72, 3.96], "La18": [10.92, 2.04, 8.06], "La19": [7.89, 3.05, 5.91], "La20": [10.48, 9.98, 0.78], "La21": [12.02, 8.44, 9.94], "La22": [5.65, 0.74, 4.33], "La23": [10.21, 0.74, 4.25], "La24": [6.44, 10.21, 0.36], "La25": [6.69, 5.4, 8.74], "La26": [4.8, 11.11, 6.89], "La27": [12.77, 10.44, 3.64], "La28": [10.15, 3.08, 11.61], "La29": [5.02, 7.0, 1.94], "La30": [8.05, 9.98, 3.64], "La31": [2.45, 8.18, 7.1], "La32": [12.13, 0.87, 1.32], "La33": [2.09, 3.74, 1.67], "La34": [11.43, 6.48, 1.63], "La35": [10.75, 5.68, 8.29], "La36": [7.64, 1.15, 1.41], "La37": [1.79, 4.49, 6.97], "La38": [4.96, 8.41, 9.93], "La39": [-0.36, 10.62, 6.63], "La40": [4.68, 4.27, 4.52], "La41": [2.13, 8.89, 0.52], "O42": [6.67, 15.31, 3.55], "O43": [10.18, 0.83, 12.66], "O44": [6.18, 3.08, 9.66], "O45": [8.02, 11.68, 11.45], "O46": [12.71, 5.19, 3.24], "O47": [3.74, 9.72, 8.36], "O48": [10.08, 10.51, 5.04], "O49": [8.19, 8.41, 5.53], "O50": [3.61, -0.27, 5.23], "O51": [4.93, 5.98, 10.16], "O52": [11.24, 11.61, 2.31], "O53": [4.13, 9.05, 5.65], "O54": [0.99, 9.72, 8.24], "O55": [7.79, 3.27, 0.75], "O56": [0.81, 8.76, 5.38], "O57": [8.37, 9.17, 1.33], "O58": [9.26, 3.05, 3.93], "O59": [9.66, 4.15, 6.99], "O60": [2.84, 3.67, 8.86], "O61": [6.36, 1.2, 6.61], "O62": [0.34, 0.31, 9.21], "O63": [3.15, 6.08, 5.79], "O64": [12.26, -0.14, 5.5], "O65": [0.18, 1.83, 3.12], "O66": [6.65, 5.93, 0.74], "O67": [6.82, 10.91, 8.23], "O68": [5.76, 1.3, 12.34], "O69": [12.46, 2.97, 6.36], "O70": [11.65, 3.73, 9.54], "O71": [9.92, 6.11, 3.69], "O72": [10.47, 8.05, 7.76], "O73": [12.19, 3.25, 0.33], "O74": [6.25, 5.93, 3.83], "O75": [5.4, -0.7, 2.39], "O76": [9.75, 11.13, 8.1], "O77": [3.37, 2.08, 2.91], "O78": [2.57, 8.07, 10.4], "O79": [2.37, 11.26, 1.96], "O80": [3.37, 2.91, 5.96], "O81": [1.17, 6.3, 8.57], "O82": [11.95, 6.03, 6.03], "O83": [6.0, 8.74, 3.21], "O84": [3.52, 5.35, 2.78], "O85": [7.18, 8.46, 10.69], "O86": [1.92, 6.2, 12.65], "O87": [3.96, 0.41, 8.9], "O88": [8.23, 12.45, 3.33], "O89": [9.57, 5.42, 0.74], "O90": [2.79, 8.46, 2.81], "O91": [9.47, 1.61, 9.86], "O92": [2.41, 12.83, 11.41], "O93": [6.44, 10.93, 5.06], "O94": [6.06, 4.38, 6.74], "O95": [6.32, 7.57, 7.95], "O96": [8.83, 6.16, 9.56], "O97": [11.71, 8.67, 2.54], "O98": [3.4, 3.55, 11.76], "O99": [4.47, 8.76, 0.38], "O100": [9.95, 9.49, 10.46], "O101": [0.57, 10.22, 11.31], "O102": [11.13, 7.52, 11.95], "O103": [4.73, -1.43, 11.38], "O104": [9.4, 1.2, 6.42], "V105": [11.16, 4.2, 4.68]}}, "gap_in_hse06_ev": 4.92, "gap_in_r2scan_ev": 3.86, "levels": [{"charges": "+2/+1", "above_valence_edge_in_hse06_ev": 2.39, "below_conduction_edge_in_hse06_ev": 2.54, "above_valence_edge_in_r2scan_ev": 1.98}, {"charges": "+1/0", "above_valence_edge_in_hse06_ev": 3.1, "below_conduction_edge_in_hse06_ev": 1.82, "above_valence_edge_in_r2scan_ev": 2.58}, {"charges": "0/−1", "above_valence_edge_in_hse06_ev": 4.23, "below_conduction_edge_in_hse06_ev": 0.69, "above_valence_edge_in_r2scan_ev": 3.41}], "vertical_levels": [{"from_charge": "+2", "to_charge": "+1", "above_valence_edge_in_hse06_ev": 3.76, "below_conduction_edge_in_hse06_ev": 1.17}, {"from_charge": "+1", "to_charge": "+2", "above_valence_edge_in_hse06_ev": 1.1, "below_conduction_edge_in_hse06_ev": 3.82}, {"from_charge": "+1", "to_charge": "0", "above_valence_edge_in_hse06_ev": 4.45, "below_conduction_edge_in_hse06_ev": 0.47}, {"from_charge": "0", "to_charge": "+1", "above_valence_edge_in_hse06_ev": 1.71, "below_conduction_edge_in_hse06_ev": 3.21}, {"from_charge": "−1", "to_charge": "0", "above_valence_edge_in_hse06_ev": 2.79, "below_conduction_edge_in_hse06_ev": 2.13}], "u_by_charge_in_hse06_ev": {"+1": 0.71, "0": 1.13}, "gained_by_the_glass_itself_in_hse06_ev": 0.17, "gained_by_the_glass_itself_in_r2scan_ev": 0.01, "states_in_hse06": [{"charge": "+2", "unpaired_electrons": 0, "lowest_of_the_charges_tried_at_fermi_levels": "below 2.39 eV", "formation_energy_in_r2scan_ev": -2.21, "correction_included_in_hse06_ev": 0.06, "bonds_of_the_added_V": "O at 1.71, O at 1.71, O at 1.71, O at 1.71 Å", "unpaired_electrons_tried_in_either_method": [0], "starts": {"HSE06": 1, "r²SCAN": 11}, "largest_force_ev_per_angstrom": 0.009, "relaxed_positions_of_atoms_that_moved_over_0.15_angstrom": {"La1": [8.37, 11.89, 6.45], "La3": [2.66, 11.17, 9.67], "La6": [10.88, 12.18, 10.15], "La7": [7.73, 4.75, 2.71], "La10": [10.36, 8.04, 5.74], "La11": [8.59, 9.47, 9.14], "La12": [3.75, 0.59, 1.16], "La13": [8.42, 6.73, 12.01], "La14": [6.04, 7.46, 5.67], "La15": [1.97, 1.25, 4.61], "La16": [4.57, 2.38, 7.8], "La17": [1.6, 6.72, 4.0], "La18": [10.6, 2.32, 8.09], "La19": [7.81, 3.16, 6.0], "La20": [10.2, 10.48, 0.68], "La21": [12.27, 8.52, 10.25], "La22": [5.86, 0.7, 4.3], "La23": [10.42, 0.89, 4.17], "La24": [6.27, 10.11, 0.45], "La25": [6.79, 5.08, 8.77], "La26": [4.97, 11.0, 6.85], "La27": [12.53, 10.16, 3.62], "La28": [9.98, 3.37, 11.81], "La29": [4.76, 6.96, 2.05], "La30": [8.03, 9.8, 3.62], "La32": [12.27, 0.73, 1.21], "La33": [1.8, 3.78, 1.59], "La34": [11.37, 6.89, 1.42], "La35": [10.45, 5.8, 9.0], "La36": [7.68, 0.93, 1.26], "La37": [1.55, 4.51, 7.15], "La38": [5.05, 8.11, 9.91], "La39": [-0.1, 10.87, 6.72], "La40": [4.42, 4.14, 4.51], "La41": [2.3, 9.42, 0.46], "O42": [6.76, 15.41, 3.63], "O43": [10.18, 0.32, 12.75], "O44": [6.03, 2.79, 9.61], "O45": [7.84, 11.4, 11.35], "O46": [12.21, 4.97, 3.51], "O47": [3.95, 9.59, 8.4], "O48": [10.02, 10.39, 5.31], "O49": [8.18, 7.99, 5.05], "O50": [3.76, -0.24, 5.2], "O51": [5.02, 5.73, 10.33], "O52": [11.24, 11.56, 2.45], "O54": [1.09, 9.79, 8.34], "O55": [7.92, 3.17, 0.99], "O56": [0.8, 8.86, 5.6], "O58": [9.69, 4.02, 4.41], "O59": [9.04, 4.21, 7.69], "O62": [0.38, 0.48, 8.87], "O63": [2.76, 6.09, 5.87], "O64": [12.28, -0.18, 5.33], "O65": [0.34, 1.7, 2.91], "O66": [6.43, 5.75, 1.01], "O67": [6.98, 10.99, 8.18], "O69": [12.03, 3.19, 5.76], "O70": [11.91, 3.92, 9.08], "O71": [11.49, 7.99, 3.58], "O72": [10.08, 7.94, 8.1], "O73": [12.0, 3.09, 0.15], "O74": [5.91, 5.9, 3.93], "O76": [9.93, 11.46, 8.14], "O77": [3.44, 2.22, 3.0], "O78": [2.63, 7.97, 10.52], "O80": [3.03, 2.91, 6.01], "O82": [11.45, 5.76, 5.92], "O83": [5.91, 8.83, 2.96], "O84": [3.15, 5.33, 2.9], "O86": [1.56, 5.51, 12.64], "O87": [4.03, 0.25, 8.81], "O88": [8.37, 12.56, 3.22], "O89": [9.41, 5.61, 1.33], "O90": [2.56, 8.49, 2.76], "O91": [9.72, 1.86, 10.11], "O92": [2.55, 13.0, 11.34], "O93": [6.61, 10.9, 5.06], "O94": [5.87, 4.21, 6.77], "O95": [6.25, 7.23, 7.97], "O96": [8.58, 5.09, 10.42], "O97": [12.03, 9.04, 0.84], "O99": [4.51, 8.57, 0.34], "O100": [10.34, 9.87, 10.53], "O101": [0.86, 10.7, 11.2], "O102": [10.75, 6.81, 11.17], "O103": [4.51, -1.46, 11.49], "O104": [9.43, 1.38, 6.27], "V105": [11.29, 4.44, 4.85]}}, {"charge": "+1", "unpaired_electrons": 1, "carriers": "on or beside the defect", "lowest_of_the_charges_tried_at_fermi_levels": "above 2.39 eV and below 3.10 eV", "formation_energy_in_r2scan_ev": -0.23, "correction_included_in_hse06_ev": -0.05, "bonds_of_the_added_V": "O at 1.80, O at 1.80, O at 1.80, O at 1.81 Å", "atoms_with_most_spin": [{"atom": "V105", "spin": 0.92}], "unpaired_electrons_tried_in_either_method": [1], "starts": {"HSE06": 1, "r²SCAN": 16}, "largest_force_ev_per_angstrom": 0.012, "relaxed_positions_of_atoms_that_moved_over_0.15_angstrom": {"La1": [8.37, 11.9, 6.46], "La3": [2.65, 11.18, 9.66], "La6": [10.89, 12.2, 10.12], "La7": [7.77, 4.72, 2.7], "La10": [10.38, 7.96, 5.73], "La11": [8.6, 9.46, 9.12], "La12": [3.73, 0.61, 1.17], "La13": [8.43, 6.72, 12.0], "La14": [6.03, 7.44, 5.66], "La15": [1.94, 1.29, 4.63], "La16": [4.59, 2.4, 7.79], "La17": [1.56, 6.69, 4.0], "La18": [10.69, 2.34, 8.02], "La20": [10.2, 10.5, 0.67], "La21": [12.26, 8.53, 10.25], "La22": [5.86, 0.69, 4.3], "La23": [10.42, 0.99, 4.16], "La24": [6.28, 10.11, 0.46], "La25": [6.81, 5.09, 8.75], "La26": [4.97, 11.01, 6.84], "La27": [12.51, 10.18, 3.6], "La28": [9.99, 3.35, 11.77], "La29": [4.77, 6.95, 2.05], "La30": [8.05, 9.76, 3.64], "La32": [12.26, 0.74, 1.19], "La33": [1.77, 3.81, 1.58], "La34": [11.38, 6.88, 1.43], "La35": [10.47, 5.8, 8.99], "La36": [7.67, 0.94, 1.26], "La37": [1.54, 4.51, 7.09], "La38": [5.06, 8.12, 9.9], "La39": [-0.13, 10.84, 6.69], "La40": [4.43, 4.14, 4.48], "La41": [2.3, 9.42, 0.46], "O43": [10.17, 0.35, 12.71], "O44": [6.04, 2.82, 9.6], "O45": [7.83, 11.41, 11.37], "O46": [12.19, 5.09, 3.33], "O47": [3.95, 9.6, 8.38], "O48": [9.99, 10.34, 5.33], "O49": [8.19, 7.93, 5.03], "O51": [5.03, 5.74, 10.3], "O55": [7.92, 3.17, 0.95], "O56": [0.8, 8.86, 5.58], "O58": [9.68, 3.81, 4.3], "O59": [9.08, 4.24, 7.65], "O62": [0.41, 0.49, 8.86], "O63": [2.81, 6.1, 5.86], "O64": [12.25, -0.16, 5.33], "O65": [0.36, 1.76, 2.89], "O66": [6.43, 5.75, 1.0], "O67": [6.97, 10.99, 8.18], "O69": [12.06, 3.16, 5.83], "O70": [11.93, 3.93, 9.11], "O71": [11.45, 8.06, 3.55], "O72": [10.1, 7.95, 8.1], "O73": [12.0, 3.08, 0.13], "O74": [5.93, 5.89, 3.91], "O76": [9.93, 11.44, 8.14], "O77": [3.43, 2.22, 3.0], "O80": [3.07, 2.91, 5.99], "O81": [1.16, 6.46, 8.54], "O82": [11.65, 5.82, 5.83], "O83": [5.91, 8.83, 2.97], "O84": [3.16, 5.34, 2.88], "O86": [1.56, 5.54, 12.57], "O87": [4.03, 0.27, 8.8], "O88": [8.37, 12.6, 3.21], "O89": [9.41, 5.62, 1.31], "O90": [2.54, 8.51, 2.75], "O91": [9.75, 1.88, 10.05], "O92": [2.56, 13.0, 11.34], "O93": [6.63, 10.9, 5.06], "O94": [5.91, 4.23, 6.74], "O95": [6.28, 7.25, 7.96], "O96": [8.6, 5.09, 10.4], "O97": [12.02, 9.05, 0.82], "O99": [4.52, 8.57, 0.33], "O100": [10.33, 9.88, 10.53], "O101": [0.84, 10.72, 11.18], "O102": [10.74, 6.83, 11.15], "O103": [4.52, -1.46, 11.48], "O104": [9.44, 1.36, 6.28], "V105": [11.32, 4.4, 4.75]}}, {"charge": "0", "unpaired_electrons": 2, "carriers": "on or beside the defect", "lowest_of_the_charges_tried_at_fermi_levels": "above 3.10 eV and below 4.23 eV", "formation_energy_in_r2scan_ev": 2.35, "bonds_of_the_added_V": "O at 1.90, O at 1.92, O at 1.94, O at 1.97 Å", "atoms_with_most_spin": [{"atom": "V105", "spin": 1.82}], "unpaired_electrons_tried_in_either_method": [0, 2], "starts": {"HSE06": 1, "r²SCAN": 21}, "largest_force_ev_per_angstrom": 0.042, "relaxed_positions_of_atoms_that_moved_over_0.15_angstrom": {"La1": [8.36, 11.88, 6.5], "La3": [2.62, 11.18, 9.66], "La6": [10.9, 12.19, 10.12], "La7": [7.8, 4.69, 2.71], "La10": [10.42, 7.85, 5.72], "La11": [8.61, 9.42, 9.11], "La12": [3.72, 0.61, 1.2], "La13": [8.44, 6.71, 12.01], "La14": [6.03, 7.42, 5.67], "La17": [1.55, 6.67, 4.02], "La18": [10.77, 2.33, 7.98], "La20": [10.19, 10.51, 0.68], "La21": [12.25, 8.51, 10.26], "La22": [5.86, 0.67, 4.33], "La23": [10.37, 0.99, 4.19], "La24": [6.29, 10.1, 0.5], "La25": [6.83, 5.11, 8.74], "La26": [4.96, 11.0, 6.85], "La27": [12.5, 10.18, 3.61], "La28": [10.0, 3.33, 11.75], "La29": [4.78, 6.95, 2.06], "La30": [8.09, 9.73, 3.68], "La32": [12.25, 0.78, 1.23], "La33": [1.78, 3.84, 1.58], "La34": [11.4, 6.86, 1.45], "La35": [10.49, 5.77, 8.99], "La36": [7.66, 0.96, 1.28], "La37": [1.53, 4.5, 7.04], "La38": [5.06, 8.15, 9.92], "La39": [-0.16, 10.78, 6.68], "La40": [4.44, 4.14, 4.47], "La41": [2.29, 9.42, 0.47], "O43": [10.17, 0.38, 12.72], "O44": [6.05, 2.84, 9.6], "O45": [7.82, 11.42, 11.43], "O46": [12.26, 5.17, 3.22], "O47": [3.93, 9.6, 8.39], "O48": [9.97, 10.32, 5.36], "O49": [8.2, 7.88, 5.04], "O51": [5.04, 5.77, 10.29], "O55": [7.91, 3.18, 0.92], "O56": [0.79, 8.83, 5.59], "O58": [9.6, 3.68, 4.26], "O59": [9.09, 4.26, 7.65], "O62": [0.43, 0.47, 8.88], "O63": [2.85, 6.09, 5.86], "O64": [12.24, -0.19, 5.35], "O65": [0.25, 1.83, 2.96], "O66": [6.43, 5.75, 0.99], "O69": [12.15, 3.09, 5.96], "O70": [11.94, 3.93, 9.16], "O71": [11.42, 8.09, 3.53], "O72": [10.11, 7.93, 8.1], "O73": [12.01, 3.08, 0.14], "O74": [5.95, 5.88, 3.92], "O76": [9.92, 11.39, 8.16], "O77": [3.35, 2.24, 2.98], "O80": [3.11, 2.91, 5.99], "O81": [1.17, 6.47, 8.56], "O82": [11.73, 5.83, 5.8], "O83": [5.92, 8.83, 2.99], "O84": [3.19, 5.35, 2.87], "O86": [1.59, 5.57, 12.5], "O87": [4.02, 0.27, 8.82], "O88": [8.35, 12.57, 3.22], "O89": [9.42, 5.61, 1.31], "O90": [2.52, 8.53, 2.75], "O91": [9.79, 1.87, 10.03], "O92": [2.56, 12.99, 11.36], "O93": [6.64, 10.88, 5.09], "O94": [5.93, 4.25, 6.74], "O95": [6.31, 7.29, 7.97], "O96": [8.6, 5.09, 10.4], "O97": [12.02, 9.06, 0.8], "O99": [4.52, 8.58, 0.35], "O100": [10.32, 9.86, 10.54], "O101": [0.8, 10.76, 11.19], "O102": [10.74, 6.81, 11.14], "O103": [4.52, -1.48, 11.48], "O104": [9.42, 1.34, 6.32], "V105": [11.36, 4.28, 4.65]}}, {"charge": "−1", "unpaired_electrons": 3, "carriers": "on or beside the defect", "lowest_of_the_charges_tried_at_fermi_levels": "above 4.23 eV", "formation_energy_in_r2scan_ev": 5.76, "correction_included_in_hse06_ev": 0.19, "bonds_of_the_added_V": "O at 1.96, O at 2.06, O at 2.18, O at 2.20, O at 2.33 Å", "atoms_with_most_spin": [{"atom": "V105", "spin": 2.51}], "other_minima": [{"uncorrected_energy_over_this_in_hse06_ev": 0.25, "unpaired_electrons": 1, "carriers": "some trapped elsewhere in the film"}], "unpaired_electrons_tried_in_either_method": [1, 3], "starts": {"HSE06": 2, "r²SCAN": 22}, "largest_force_ev_per_angstrom": 0.027, "relaxed_positions_of_atoms_that_moved_over_0.15_angstrom": {"La3": [2.59, 11.19, 9.65], "La6": [10.89, 12.19, 10.13], "La7": [7.84, 4.66, 2.74], "La10": [10.45, 7.77, 5.7], "La11": [8.62, 9.39, 9.1], "La12": [3.72, 0.62, 1.21], "La13": [8.44, 6.71, 12.02], "La14": [6.04, 7.4, 5.67], "La17": [1.54, 6.64, 4.01], "La18": [10.8, 2.31, 7.97], "La20": [10.21, 10.53, 0.68], "La21": [12.26, 8.51, 10.26], "La22": [5.85, 0.67, 4.34], "La23": [10.33, 1.05, 4.21], "La24": [6.31, 10.1, 0.52], "La25": [6.85, 5.13, 8.73], "La26": [4.95, 11.01, 6.85], "La27": [12.5, 10.19, 3.59], "La28": [10.0, 3.32, 11.75], "La29": [4.81, 6.95, 2.05], "La30": [8.12, 9.71, 3.71], "La33": [1.81, 3.88, 1.54], "La34": [11.42, 6.87, 1.42], "La35": [10.49, 5.76, 8.99], "La36": [7.67, 0.97, 1.3], "La37": [1.5, 4.48, 6.97], "La38": [5.08, 8.18, 9.91], "La39": [-0.19, 10.75, 6.66], "La40": [4.42, 4.15, 4.46], "La41": [2.31, 9.44, 0.46], "O43": [10.18, 0.41, 12.72], "O44": [6.07, 2.88, 9.59], "O45": [7.83, 11.43, 11.46], "O46": [12.28, 5.27, 3.05], "O47": [3.91, 9.61, 8.37], "O48": [9.94, 10.31, 5.37], "O49": [8.2, 7.83, 5.03], "O51": [5.06, 5.81, 10.26], "O55": [7.9, 3.19, 0.91], "O56": [0.79, 8.82, 5.58], "O58": [9.52, 3.49, 4.22], "O59": [9.07, 4.3, 7.65], "O62": [0.45, 0.47, 8.92], "O63": [2.9, 6.09, 5.84], "O64": [12.25, -0.21, 5.34], "O65": [0.19, 1.99, 3.01], "O66": [6.44, 5.75, 0.98], "O69": [12.17, 2.93, 6.09], "O70": [11.93, 3.93, 9.17], "O71": [11.4, 8.13, 3.51], "O72": [10.13, 7.92, 8.09], "O73": [12.01, 3.07, 0.14], "O74": [5.97, 5.87, 3.91], "O76": [9.91, 11.38, 8.17], "O77": [3.33, 2.23, 2.96], "O79": [2.36, 11.42, 1.92], "O80": [3.15, 2.88, 5.98], "O81": [1.18, 6.48, 8.54], "O82": [11.8, 5.85, 5.76], "O83": [5.93, 8.84, 2.98], "O84": [3.22, 5.37, 2.82], "O86": [1.58, 5.59, 12.39], "O87": [4.02, 0.27, 8.83], "O88": [8.34, 12.57, 3.22], "O89": [9.43, 5.61, 1.31], "O90": [2.52, 8.55, 2.74], "O91": [9.78, 1.86, 10.04], "O92": [2.55, 13.01, 11.37], "O93": [6.65, 10.86, 5.1], "O94": [5.93, 4.28, 6.73], "O95": [6.36, 7.33, 7.97], "O96": [8.6, 5.09, 10.41], "O97": [12.04, 9.08, 0.77], "O99": [4.53, 8.59, 0.35], "O100": [10.31, 9.85, 10.55], "O101": [0.78, 10.82, 11.2], "O102": [10.73, 6.82, 11.12], "O103": [4.52, -1.48, 11.48], "V105": [11.62, 4.1, 4.48]}}]}